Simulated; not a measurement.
{"formula": "CsAcW2O7", "space_group": "P4/mmm", "property": "effective masses", "method": {"name": "r²SCAN+U without spin–orbit coupling or phonons, as the bare bands' conductivity masses, averaged over each edge's carriers at 300 K", "program": "The DFT code and BoltzTraP2 26.3.1", "known_error": "We have no test on magnets, whose masses depend strongly on the functional and the U."}, "notes": ["A carrier's mass is the harmonic mean over directions.", "The distance to the next band is the least at one k-point, among the states within 0.1 eV of the edge.", "Spin–orbit coupling on its heavy atoms can change the masses markedly.", "The moments are held in their order, which a real crystal may have lost at 300 K. Another order, even of nearly the same energy, can halve or double a heavy mass.", "Values are capped at 50 mₑ. A heavier mass is only rough, and the interpolation's noise can make it far too light.", "These masses can depend strongly on the U, and with the same U two codes differed by a quarter in one of our tests. Real carriers in such a crystal may hop as small polarons, which are left out.", "The remaining notes are on the crystal's structure and ground state.", "The gap in r²SCAN+U may be too narrow, but a U on Mo or W can also open a gap in a crystal that is really a metal.", "The magnetic orders were compared without spin–orbit coupling, which is strong on W, and can change which is lowest.", "r²SCAN+U can choose the wrong magnetic order, or give one to a crystal that really has none.", "A U can give moments to a compound with one d electron that really has none, as it does the metal SrVO₃, and VO₂, whose ions really pair."], "caution": "The crystal's structure or ground state is in some doubt; see the notes after the results.", "structure": {"cell": {"a": 3.972, "c": 10.959}, "sites": [["Cs", "1a", 0, 0, 0], ["Ac", "1b", 0, 0, 0.5], ["W", "2h", 0.5, 0.5, 0.3012], ["O", "1d", 0.5, 0.5, 0.5], ["O", "2h", 0.5, 0.5, 0.1421], ["O", "4i", 0, 0.5, 0.3341]], "relaxed_in": "r²SCAN+U (U = 3 eV on W)", "starting_structure": "a calculated one from the Alexandria database"}, "values": {"electron_mass_mₑ": 2.0, "electron_masses_by_direction_mₑ": {"in the ab plane": 1.5, "along c": 10}, "electron_density_of_states_mass_mₑ": 12, "effective_density_of_conduction_states_at_300_K_per_cm3": 9.9e+20, "distance_to_the_next_conduction_band_of_its_spin_eV": 0.0, "hole_mass_mₑ": 2.1, "hole_masses_by_direction_mₑ": {"in the ab plane": 1.4, "along c": "over 50"}, "hole_density_of_states_mass_mₑ": 5.1, "effective_density_of_valence_states_at_300_K_per_cm3": 2.9e+20, "distance_to_the_next_valence_band_of_its_spin_eV": 0.0}, "ground_state": {"method": "r²SCAN+U", "program": "dft", "energy_above_hull_meV_per_atom": 28, "magnetic_order": "antiferromagnetic"}, "notes_on_the_results": {"notes": ["Holes: 1.42 mₑ in the ab plane and over 430 along c, with a harmonic mean of 2.13. Their density-of-states mass, with all bands and valleys, is 5.13 mₑ. Two bands of one spin meet at the edge, to within 5 meV.", "The magnetic cell is twice as large as the crystal's primitive cell. That folds the bands, so the next band can be the same one, brought from another wavevector.", "The remaining notes are on the crystal's structure and ground state.", "The lowest calculated mixture of competing phases rests on the fitted energy of W, with which that metal's compounds are usually off by 0.1 eV for each of its atoms, and seldom by over 0.3. Alloys and other metal-rich compounds of W are left out in r²SCAN+U, and one of them might lower the mixture."]}, "run_times": {"this_property": ["r²SCAN+U single point with band energies, 7 runs (22 atoms, 147 k-points, spin-polarised): from 24 s (bands at 2 k-points) to 3.4 min (bands at 320 k-points) on 16 vCPUs (Intel Xeon), summing to 14 min.", "BoltzTraP2, band interpolation and Boltzmann transport (22 atoms, 12 bands, 641 irreducible k-points): 11 s on 4 vCPUs (AMD EPYC).", "Together these used 3.9 vCPU-hours."]}}